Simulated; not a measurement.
{"property": "core-level binding energies and their shifts (XPS)", "surface": "bare GaN(10-10)", "species": "CoCp(CO)2 (dicarbonyl(cyclopentadienyl)cobalt), adsorbed whole. 1 of its C is bonded to 1 N of the surface; its Co is bonded to 1 Ga of the surface; 1 of its O is bonded to 1 Ga of the surface.", "structure_from": "r²SCAN+rVV10 in our DFT code relaxed it, after a search with a learned potential. It's the lowest structure found in which the adsorbate stays whole, and its reactions, which may lead lower, weren't searched for. In that functional it lies at -2.85 eV from the clean slab and the free adsorbate.", "series": ["Core levels after adsorption of CoCp(CO)2 on the bare nonpolar faces of hexagonal semiconductors, changing the compound"], "slab": "The slab was cut from the bulk crystal, with 4 bilayers and a bare, relaxed back. The lowest 2 are held. Here its cell has 48 Ga, 48 N, Co, 7 C, 5 H and 2 O in all, on 0.99 nm², which makes 1.01 of the added species per nm².", "definition": "A binding energy is the energy that takes one electron out of that atom's core shell, with the other electrons relaxed and the nuclei held, as in the main line of an X-ray photoelectron spectrum (XPS). It counts from the clean face's vacuum level, with the substrate's own lines held where they are on the clean face, as spectra are aligned in practice. A measured spectrum counts from the sample's Fermi level, and so lies several eV lower, so it's the distances between the lines here, the substrate's included, that compare with one. A shift is this line less the other, so that a positive one is a higher binding energy. Its initial-state part is the change in the depth of the shell's Kohn–Sham level without a hole, and its final-state part is the rest, which is negative where the hole is better screened. Satellites, multiplets and vibrations are left out.", "method": "Plane-wave PAW DFT in VASP 6.6.1, in r²SCAN, HSE06 and PBEsol, all on that one structure, with a cutoff of 450 eV, real-space projectors, Gaussian smearing of 0.05 eV, the Γ point, and the Coulomb kernel cut off across the vacuum. The PAW files are Ga_d, N_GW, Co, C, H and O. Each energy is the difference of two self-consistent total energies, with and without the hole (ΔSCF). The hole is spherical and has no spin, and the rest of the core is frozen. The runs have no spin. The electron leaves the slab. Our own classical correction turns the thin slab, with a hole in every cell, into a thick solid with one hole. It treats the hole as a charge in a layered dielectric (after Komsa and Pasquarello, Phys. Rev. Lett. 110, 095505, 2013), whose permittivity is the slab's own answer to a field in r²SCAN. With a hole the bands' fillings are held, with few or no empty bands, so VASP's warnings of too few bands and of their order are expected. The energy is minimised until a step gains under 3 meV, or for at most 16 steps (twice, if those still gain over 30), in PBEsol from the ground state's orbitals, and then in each other functional from the last one's. That aims at the state which grows out of the ground state, though where the hole pulls an empty level down, electrons can drift into it. Charges are Bader's, from critic2, and count the hole's own. They're only a rough guide to a shift, since a hole makes its atom's basin swell, and the border between two atoms of one element moves easily. So a species' gain of Bader electrons overstates what the hole draws from the slab, most of all where its atom is bonded to the surface. A bond here is a distance within about 0.4 Å of the sum of two covalent radii.", "scale": "The calculation gives only differences, so each functional is made to match one measured line of each element, which no shift depends on: Co 2p3/2 at 778.06 eV from the Fermi level in CoTe₂ (as given by Shelke et al., 2025), with HSE06 made to match r²SCAN on CoCp(CO)2 gas instead; O 1s at 539.9 eV in H2O gas (as given by Ozaki et al., 2016); C 1s at 290.84 eV in CH4 gas (as given by Wang and Chong, 2025); Ga 2p3/2 at 1116.4 eV from the Fermi level in gallium (as given by the X-Ray Data Booklet), with HSE06 made to match r²SCAN on GaMe3 gas instead; N 1s at 405.52 eV in NH3 gas (as given by Jana and Herbert, 2023). ", "known_errors": "Our lab check was on OH, water and small molecules on oxides, half of them on TiO₂. r²SCAN missed 14 measured shifts between two lines of one element in one sample by 0.30 eV on average, or 11% of their mean size (HSE06 by 0.31 eV and PBEsol by 0.29 eV), and by 1.1 at most, and had the right sign in 14 of the 14 of 0.2 eV or more. It missed 4 distances between lines of unlike elements by 0.34 eV on average, or 0.16% (HSE06 by 0.26 eV and PBEsol by 0.53 eV), and by 0.5 at most. That met our own marks. It had no case like this one, with such a species on this sort of substrate, so these values' errors may be larger. A transition metal's own line in a compound is less sure: r²SCAN missed 6 measured shifts of Ti, Cr, Fe and Co between gases by 0.45 eV on average, or 18% (HSE06 by 0.30 eV). The scale of Co and Ga is set in a metallic crystal, and carries over to other materials less well. On such scales r²SCAN's binding energies of gases were off from measurements by -0.1 to +0.1 eV for Sn, -1.2 to -0.3 eV for Ti, -1.1 to -0.3 eV for Cr, +0.3 to +0.4 eV for Fe and +0.2 to +0.9 eV for Co (at most 0.3%), and no other element was tested. A distance between such a line and another element's has that error too, and shifts between like compounds should be surer. On the molecules by which we chose the PAW files, r²SCAN's shifts differed on average from those of all-electron PySCF, whose whole core relaxes, by 0.04 eV for Co (5%; 2 molecules; 0.17 eV in the final-state part alone), 0.03 eV for O (2%; 8 molecules; 0.05 eV in the final-state part alone), 0.05 eV for C (1%; 10 molecules; 0.03 eV in the final-state part alone), 0.04 eV for Ga (2%; 4 molecules; 0.29 eV in the final-state part alone) and 0.04 eV for N (1%; 8 molecules; 0.02 eV in the final-state part alone). In tests on a few insulators and semiconductors, a line moved by 0.03 eV on average and 0.16 at most with the holes twice as far apart, at the same coverage (21 holes, in PBEsol); by 0.03 eV on average and 0.10 at most with a thicker slab (9 holes, in PBEsol); by 0.01 eV on average and 0.08 at most with a finer k-mesh (15 holes, in PBEsol); by 0.03 eV on average and 0.13 at most with a cutoff of 600 eV and exact projectors (9 holes, in r²SCAN). Between our thin slabs of one compound, the distance of the substrate's own lines from each other varies by up to about 0.4 eV (0.7 in SrTiO₃). No shift of a surface species from a free molecule was checked against measurements, and such a one also has the error of the face's vacuum level. The lines are for this coverage, and include the field of the species in the other cells. In three PBEsol tests outside metals, a quarter of the coverage moved a line by 0.14 to 0.37 eV, or 14 to 27% of the species' change to the vacuum level. A line also depends on its structure: bonds 0.02 Å shorter moved one molecule's Hf 4f by 0.22 eV.", "substrate": {"about": "Its own lines are of a hole on one atom near the clean slab's middle, which is only 5 Å under its outermost atoms, moved by their initial-state shifts to the mean of that element's atoms there.", "binding_energy_eV": {"Ga 2p3/2": {"r²SCAN": 1121.56, "HSE06": 1121.52, "PBEsol": 1121.49}, "N 1s": {"r²SCAN": 401.79, "HSE06": 401.79, "PBEsol": 402.08}}, "electronic_permittivity_in_the_slab's_middle_in_r²SCAN": 5.9, "change_of_the_vacuum_level_from_the_clean_face's_in_r²SCAN_eV": -0.78}, "lines": [{"line": "Co 2p3/2", "atom": "Co1", "which_is": "Co in CoCp(CO)2, bonded to 7 C, and to Ga of the surface", "atoms_like_it_with_itself": 1, "bond_lengths_ang": {"C": "1.69 to 2.10", "surface Ga": [2.44]}, "height_over_the_clean_face's_outermost_heavy_atom_ang": 2.4, "binding_energy_eV": {"r²SCAN": 785.54, "HSE06": 785.65, "PBEsol": 785.41}, "shifts": [{"from": "free CoCp(CO)2's Co bonded to 7 C", "eV": {"r²SCAN": -0.94, "HSE06": -0.83, "PBEsol": -1.02}, "initial-state_part_in_r²SCAN_eV": 0.85, "final-state_part_in_r²SCAN_eV": -1.79}], "in_r²SCAN": {"bader_charge_without_and_with_the_hole_e": [0.48, 0.36], "species'_gain_of_bader_electrons_with_the_hole": 0.43, "correction_for_the_hole's_images_already_included_eV": 3.52}}, {"line": "O 1s", "atom": "O2", "which_is": "O in CoCp(CO)2, bonded to C, and to Ga of the surface", "atoms_like_it_with_itself": 1, "bond_lengths_ang": {"C": [1.26], "surface Ga": [2.15]}, "height_over_the_clean_face's_outermost_heavy_atom_ang": 1.5, "binding_energy_eV": {"r²SCAN": 536.79, "HSE06": 536.71, "PBEsol": 536.89}, "shifts": [{"from": "free CoCp(CO)2's O bonded to C", "eV": {"r²SCAN": -2.22, "HSE06": -2.39, "PBEsol": -2.19}, "initial-state_part_in_r²SCAN_eV": -0.43, "final-state_part_in_r²SCAN_eV": -1.79}], "in_r²SCAN": {"bader_charge_without_and_with_the_hole_e": [-1.22, -0.74], "species'_gain_of_bader_electrons_with_the_hole": 0.37, "correction_for_the_hole's_images_already_included_eV": 3.46}}, {"line": "C 1s", "atom": "C3", "which_is": "C in CoCp(CO)2, bonded to O and Co, and to N of the surface", "atoms_like_it_with_itself": 1, "bond_lengths_ang": {"O": [1.26], "Co": [1.93], "surface N": [1.38]}, "height_over_the_clean_face's_outermost_heavy_atom_ang": 1.2, "doubt": "Its energy was slow to settle, probably as electrons drifted into a level that the hole pulls down. So every functional's value may include some or all of that transfer, and a measured line may be split, or lie higher. ", "binding_energy_eV": {"r²SCAN": 291.92, "HSE06": 292.14, "PBEsol": 291.97}, "shifts": [{"from": "free CoCp(CO)2's C bonded to O and Co", "eV": {"r²SCAN": -0.9, "HSE06": -1.08, "PBEsol": -0.89}, "initial-state_part_in_r²SCAN_eV": 1.1, "final-state_part_in_r²SCAN_eV": -2.0}], "in_r²SCAN": {"bader_charge_without_and_with_the_hole_e": [1.19, 0.2], "species'_gain_of_bader_electrons_with_the_hole": 0.92, "correction_for_the_hole's_images_already_included_eV": 3.48}}, {"line": "O 1s", "atom": "O4", "which_is": "O in CoCp(CO)2, bonded to C", "atoms_like_it_with_itself": 1, "bond_lengths_ang": {"C": [1.17]}, "height_over_the_clean_face's_outermost_heavy_atom_ang": 2.1, "binding_energy_eV": {"r²SCAN": 538.3, "HSE06": 538.36, "PBEsol": 538.29}, "shifts": [{"from": "free CoCp(CO)2's O bonded to C", "eV": {"r²SCAN": -0.73, "HSE06": -0.76, "PBEsol": -0.8}, "initial-state_part_in_r²SCAN_eV": 0.94, "final-state_part_in_r²SCAN_eV": -1.67}], "in_r²SCAN": {"bader_charge_without_and_with_the_hole_e": [-1.21, -0.74], "species'_gain_of_bader_electrons_with_the_hole": 0.32, "correction_for_the_hole's_images_already_included_eV": 3.59}}, {"line": "C 1s", "atom": "C5", "which_is": "C in CoCp(CO)2, bonded to O and Co", "atoms_like_it_with_itself": 1, "bond_lengths_ang": {"O": [1.17], "Co": [1.69]}, "height_over_the_clean_face's_outermost_heavy_atom_ang": 2.2, "doubt": "Its energy was slow to settle, probably as electrons drifted into a level that the hole pulls down. So every functional's value may include some or all of that transfer, and a measured line may be split, or lie higher. ", "binding_energy_eV": {"r²SCAN": 291.92, "HSE06": 292.39, "PBEsol": 291.9}, "shifts": [{"from": "free CoCp(CO)2's C bonded to O and Co", "eV": {"r²SCAN": -0.91, "HSE06": -0.84, "PBEsol": -0.97}, "initial-state_part_in_r²SCAN_eV": 1.01, "final-state_part_in_r²SCAN_eV": -1.92}], "in_r²SCAN": {"bader_charge_without_and_with_the_hole_e": [0.86, 0.22], "species'_gain_of_bader_electrons_with_the_hole": 0.39, "correction_for_the_hole's_images_already_included_eV": 3.57}}, {"line": "C 1s", "atom": "C6", "which_is": "C in CoCp(CO)2, bonded to H, 2 C and Co", "atoms_like_it_with_itself": 5, "bond_lengths_ang": {"H": [1.08], "C": [1.42, 1.43], "Co": [2.09]}, "height_over_the_clean_face's_outermost_heavy_atom_ang": 3.8, "binding_energy_eV": {"r²SCAN": 290.13, "HSE06": 290.2, "PBEsol": 290.19}, "shifts": [{"from": "free CoCp(CO)2's C bonded to H, 2 C and Co", "eV": {"r²SCAN": -0.77, "HSE06": -0.67, "PBEsol": -0.82}, "initial-state_part_in_r²SCAN_eV": 0.65, "final-state_part_in_r²SCAN_eV": -1.42}], "in_r²SCAN": {"bader_charge_without_and_with_the_hole_e": [-0.11, -1.24], "species'_gain_of_bader_electrons_with_the_hole": 0.31, "range_of_the_like_atoms'_initial-state_shifts_from_this_one_eV": [-0.14, 0.08], "correction_for_the_hole's_images_already_included_eV": 3.75}}, {"line": "Ga 2p3/2", "atom": "Ga7", "which_is": "surface Ga bonded to 3 N, and to Co of the species", "atoms_like_it_with_itself": 1, "bond_lengths_ang": {"N": [1.94, 1.94, 2.0], "species Co": [2.44]}, "height_over_the_clean_face's_outermost_heavy_atom_ang": 0.1, "binding_energy_eV": {"r²SCAN": 1122.02, "HSE06": 1122.05, "PBEsol": 1121.94}, "shifts": [{"from": "the substrate's own line", "eV": {"r²SCAN": 0.46, "HSE06": 0.54, "PBEsol": 0.45}, "initial-state_part_in_r²SCAN_eV": 0.64, "final-state_part_in_r²SCAN_eV": -0.18}], "in_r²SCAN": {"bader_charge_without_and_with_the_hole_e": [1.38, 1.51], "correction_for_the_hole's_images_already_included_eV": 3.41}}, {"line": "N 1s", "atom": "N8", "which_is": "surface N bonded to 3 Ga, and to C of the species", "atoms_like_it_with_itself": 1, "bond_lengths_ang": {"Ga": [1.97, 1.98, 2.0], "species C": [1.38]}, "height_over_the_clean_face's_outermost_heavy_atom_ang": -0.1, "binding_energy_eV": {"r²SCAN": 402.67, "HSE06": 402.67, "PBEsol": 402.91}, "shifts": [{"from": "the substrate's own line", "eV": {"r²SCAN": 0.88, "HSE06": 0.88, "PBEsol": 0.83}, "initial-state_part_in_r²SCAN_eV": 0.52, "final-state_part_in_r²SCAN_eV": 0.36}], "in_r²SCAN": {"bader_charge_without_and_with_the_hole_e": [-1.5, -1.32], "correction_for_the_hole's_images_already_included_eV": 3.37}}, {"line": "Ga 2p3/2", "atom": "Ga9", "which_is": "surface Ga bonded to 3 N, and to O of the species", "atoms_like_it_with_itself": 1, "bond_lengths_ang": {"N": [1.86, 1.94, 1.94], "species O": [2.15]}, "height_over_the_clean_face's_outermost_heavy_atom_ang": 0.0, "binding_energy_eV": {"r²SCAN": 1122.06, "HSE06": 1122.07, "PBEsol": 1121.95}, "shifts": [{"from": "the substrate's own line", "eV": {"r²SCAN": 0.5, "HSE06": 0.56, "PBEsol": 0.46}, "initial-state_part_in_r²SCAN_eV": 0.34, "final-state_part_in_r²SCAN_eV": 0.16}], "in_r²SCAN": {"bader_charge_without_and_with_the_hole_e": [1.64, 1.92], "correction_for_the_hole's_images_already_included_eV": 3.29}}], "agreement_of_the_functionals": {"shifts_whose_sign_they_agree_on": 9, "shifts_whose_sign_they_disagree_on": 0, "their_mean_span": "0.13 eV, or 14% of the shifts' mean size"}, "clean_face's_top_atoms'_binding_energies_in_r²SCAN_eV": ["N bonded to 3 Ga, 0.0 Å deep: 400.98", "Ga bonded to 3 N, 0.3 Å deep: 1122.21", "Ga bonded to 4 N, 0.8 Å deep: 1121.22", "N bonded to 4 Ga, 0.9 Å deep: 402.21"], "structure": {"about": "In Å, with z along the outward normal. The atoms with lines are numbered, and the rest of the species and the slab's nearest atoms follow.", "cell_ang": [[10.845, 0.0, 0.0], [-4.937, 9.095, 0.0], [0.0, 0.0, 25.0]], "atoms": ["Co1 0.00 0.00 0.00", "O2 -1.35 2.40 -0.88", "C3 -0.78 1.32 -1.17", "O4 -1.88 -2.14 -0.29", "C5 -1.15 -1.22 -0.19", "C6 1.28 -0.85 1.42", "Ga7 0.40 -0.77 -2.29", "N8 -0.57 0.97 -2.49", "Ga9 -2.06 3.73 -2.41", "C 0.50 1.31 1.53", "C 0.35 0.02 2.07", "C 2.03 -0.07 0.49", "C 1.54 1.26 0.54", "H -0.09 2.18 1.76", "H -0.37 -0.28 2.81", "H 1.39 -1.91 1.58", "H 2.83 -0.46 -0.13", "H 1.88 2.08 -0.09", "N -2.94 5.37 -2.33", "N -0.64 -2.11 -3.23", "N -3.16 2.41 -3.30", "N 2.08 -0.65 -3.23", "N -0.34 3.95 -3.29", "Ga 0.63 2.30 -3.32", "Ga -2.33 0.69 -3.34", "Ga -2.43 -2.19 -2.58", "N 2.26 2.41 -2.40", "Ga 3.12 0.83 -2.67", "N -3.31 -0.59 -2.42", "Ga -1.91 6.72 -3.14", "Ga -4.64 5.25 -3.13", "N -1.90 0.15 -5.15", "N 0.87 1.66 -5.14", "Ga -3.47 3.03 -5.15", "Ga -0.69 4.53 -5.15", "Ga -4.93 2.37 -2.65", "Ga 0.66 5.42 -2.64", "Ga -0.96 -1.56 -5.11", "Ga 1.78 -0.07 -5.13", "N -0.21 6.99 -2.36", "Ga -0.83 1.48 -6.03"]}, "run_times": ["the ground state of a slab in VASP, in PBEsol and then r²SCAN and then HSE06, with its answer to a field (111 atoms): 2,412 s on 16 vCPUs (Intel Xeon).", "a core hole of a slab in VASP, in PBEsol and then r²SCAN and then HSE06, 9 runs (111 atoms): 1,158 to 1,982 s each on 16 vCPUs (AMD EPYC, Intel Xeon)."]}